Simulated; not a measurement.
{"formula": "Co5SiB2", "space_group": "I4/mcm", "property": "magnetic moments under pressure", "method": {"name": "r²SCAN, from cells of slightly less and more volume with the shape and atoms relaxed, at 0 K", "program": "dft", "known_error": "In our tests of r²SCAN on three strongly magnetic metals, the net moment's fall with pressure was within 12% of the measured one in two of them, but three times too small in YFe₂, and in 29 crystals whose d ln m/d ln V was 1 or more, another meta-GGA found no magnetic order in half, and typically differed by a factor of two in the rest."}, "notes": ["The remaining notes are on the crystal's structure and ground state.", "r²SCAN puts the magnetic metals Cr, Fe and Co too low in energy beside many of their compounds, so one that has been made can seem unstable, most of all where that element is among its competing phases.", "r²SCAN can give a metal moments that are too large, or that the real one lacks, and can choose the wrong order."], "caution": "The crystal's structure or ground state is in some doubt; see the notes after the results.", "structure": {"cell": {"a": 5.504, "c": 9.757}, "sites": [["Co", "4c", 0, 0, 0], ["Co", "16l", 0.1624, 0.6624, 0.137], ["Si", "4a", 0, 0, 0.25], ["B", "8h", 0.3727, 0.8727, 0]], "relaxed_in": "r²SCAN", "starting_structure": "a calculated one, made by putting other elements into a structure from the Materials Project or the Crystallography Open Database and relaxing it with the learned potential PET-OMat"}, "values": {"log_moment_slope_with_log_volume": 0.97, "hydrostatic_bulk_modulus_GPa": 246}, "ground_state": {"method": "r²SCAN", "program": "dft", "energy_above_hull_meV_per_atom": 17, "magnetic_order": "ferromagnetic", "kind_of_order_is_decided_in_this_method": false}, "notes_on_the_results": {"notes": ["With 2% less and more volume (steps of 0.02 in ln V), and the shape and atoms relaxed, in the same magnetic order, the pressure changes by +5.16 and −4.67 GPa, which is a bulk modulus of 246 GPa. Each 1% of volume changes a by 0.29% and c by 0.42%.", "The integral of the spin density's size, which is 0.79 μB per atom, changes by −1.87% when squeezed and by +2.02% when stretched, so d ln m/d ln V is 0.97. The net moment changes by −0.079 and +0.090 μB per formula unit.", "The remaining notes are on the crystal's structure and ground state.", "The magnetic order is undecided, since the lowest states are too close to rank with confidence."]}, "run_times": {"this_property": ["r²SCAN relaxation in a fixed cell, 7 runs (16 atoms, 600 k-points, spin-polarised): from 19 s (1 step) to 34 s (3 steps) on 16 vCPUs (AMD EPYC), summing to 3.0 min."]}}